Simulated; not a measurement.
{"formula": "HfCo6Ga5", "space_group": "Cmmm", "property": "relaxed structure and formation energy", "method": {"name": "r²SCAN", "program": "dft", "known_error": "On magnetic metals in our tests, it missed measured formation enthalpies by 0.08 eV per atom and volumes by 2% on average. Its competing phases and elements may have used any of our builds. Put on one zero, their energies agreed within 0.13 meV per atom in nine of ten, but about one magnetic run in fifty ended in another state."}, "notes": ["A learned potential took the relaxation's first steps, and DFT finished it. No distortion of lower symmetry was looked for, except any that an order of spins or orbitals brings, so the crystal may be unstable against one.", "The values with spin–orbit coupling rest on a further run, with no atom moved and the spins started along c. All the others leave it out.", "The hull is built from a list of measured and predicted phases of these elements, in the same method. Most of those were relaxed by a learned potential and then loosely by DFT, which in a few left the potential's cell as it was.", "In our tests the cohesive energies of 22 transition metals missed by 0.4 eV per atom on average, and a compound carries its elements' errors in proportion.", "The states at the Fermi level are averaged over about 0.1 eV.", "A label such as Co1 counts that element's sites, in the structure's order.", "The formation energy is relative to hcp Hf, ferromagnetic fcc Co (lower in r²SCAN than its usual form) and α-Ga.", "Our list of phases has no other structure of this formula, so none was compared.", "r²SCAN puts the magnetic metals Cr, Fe and Co too low in energy beside many of their compounds, so one that has been made can seem unstable, most of all where that element is among its competing phases. In our tests, the formation energies of CoSb, Co₂P, Zr₂Co, HfCo₂, FeGe, FeSi and Cr₃Si lay about 0.1 to 0.2 eV per atom above measured ones, but those of Pt's alloys with Cr or Fe (CrPt₃, FePt, FePt₃ and Fe₃Pt) lay about as far below.", "r²SCAN can give a metal moments that are too large, or that the real one lacks, and can choose the wrong order."], "values": {"formation_energy_eV_per_atom": -0.256, "energy_above_hull_meV_per_atom": 22, "cohesive_energy_eV_per_atom": 4.33, "band_gap_eV": 0.0, "states_at_fermi_level_per_eV_per_atom": 0.28, "unenhanced_sommerfeld_coefficient_mJ_per_K2_per_mol_of_atoms": 0.66, "density_g_per_cm3": 9.87, "volume_Å3_per_atom": 12.34, "magnetic_order": "antiferromagnetic", "kind_of_order_is_decided_in_this_method": true, "net_moment_μB_per_formula_unit": 0.0, "formation_energy_with_spin_orbit_eV_per_atom": -0.259, "band_gap_with_spin_orbit_eV": 0.0, "states_at_fermi_level_with_spin_orbit_per_eV_per_atom": 0.28, "dimensions_of_bonding": 3, "is_polar": false, "nearest_neighbours_Å": {"Co–Ga": 2.47, "Hf–Co": 2.57}, "neighbours": {"Hf": "8 Co (4 at 2.57 and 4 at 2.58 Å) and 6 Ga (2 at 2.86 and 4 at 2.93 Å)", "Co1": "6 Ga (4 at 2.47 and 2 at 2.56 Å), 2 Hf at 2.57 Å and 6 Co (1 at 2.69, 4 at 2.98 and 1 at 3.02 Å)", "Co2": "7 Ga at 2.47 to 2.55 Å, 1 Hf at 2.58 Å and 6 Co at 2.79 to 2.98 Å", "Ga1": "8 Co (4 at 2.47 and 4 at 2.55 Å), 2 Hf at 2.86 Å and 4 Ga at 2.93 Å", "Ga2": "8 Co (2 at 2.51, 4 at 2.54 and 2 at 2.56 Å), 4 Ga (2 at 2.86 and 2 at 2.96 Å) and 2 Hf at 2.93 Å", "Ga3": "8 Co (4 at 2.47 and 4 at 2.50 Å) and 6 Ga (2 at 2.86, 2 at 2.93 and 2 at 2.96 Å)"}, "lowest_mixture_of_other_formulas": [{"formula": "CoGa", "space_group": "Pm-3m", "share_of_atoms": 0.667, "formation_energy_eV_per_atom": -0.189, "structure_is_from": "the Materials Project"}, {"formula": "Co2HfGa", "space_group": "Fm-3m", "share_of_atoms": 0.333, "formation_energy_eV_per_atom": -0.457, "structure_is_from": "the Materials Project"}], "energy_above_that_mixture_meV_per_atom": 22}, "structure": {"cell": {"a": 4.155, "b": 12.476, "c": 5.714}, "sites": [["Hf", "2a", 0, 0, 0], ["Co", "4l", 0, 0.5, 0.2647], ["Co", "8n", 0, 0.1707, 0.2562], ["Ga", "2d", 0, 0, 0.5], ["Ga", "4i", 0, 0.3345, 0], ["Ga", "4j", 0, 0.3344, 0.5]], "relaxed_in": "r²SCAN", "before_relaxation": {"source": "a calculated one from the Alexandria database", "space_group": "Cmmm", "cell": {"a": 4.153, "b": 12.457, "c": 5.833}, "sites": [["Hf", "2a", 0, 0, 0], ["Co", "4l", 0, 0.5, 0.2641], ["Co", "8n", 0, 0.1713, 0.2556], ["Ga", "2d", 0, 0, 0.5], ["Ga", "4i", 0, 0.3347, 0], ["Ga", "4j", 0, 0.3347, 0.5]]}}, "notes_on_the_results": {"notes": ["The relaxed crystal is itself among the listed phases, one from Alexandria."]}, "run_times": {"relaxation_and_ground_state": ["The learned potential PET-OMat, first guess at the structure, which DFT may not use (12 atoms): 13 s on 4 vCPUs (AMD EPYC).", "r²SCAN single point, 2 runs (12 atoms): 15 s (320 k-points, light settings) and 17 s (72 k-points, spin-polarised) on 4 vCPUs (AMD EPYC).", "r²SCAN single point, 35 runs (spin-polarised): from 9 s (12 atoms, 420 k-points, light settings) to 65 s (24 atoms, 288 k-points) on 16 vCPUs (AMD EPYC), summing to 17 min.", "r²SCAN relaxation, 3 runs (spin-polarised): from 20 s (12 atoms, 270 k-points, 6 steps) to 74 s (24 atoms, 150 k-points, 5 steps) on 16 vCPUs (AMD EPYC), summing to 2.0 min.", "r²SCAN single point, 4 runs (24 atoms, spin-polarised, light settings): from 50 s (160 k-points) to 7.9 min (192 k-points) on 16 vCPUs (AMD EPYC), summing to 16 min.", "r²SCAN single point with band energies (12 atoms, 576 k-points, bands at 256 k-points, spin-polarised): 49 s on 16 vCPUs (AMD EPYC).", "r²SCAN single point with density of states (12 atoms, 144 k-points, 1,152-point k-mesh for the density of states, spin-polarised): 30 s on 16 vCPUs (AMD EPYC).", "r²SCAN+SOC single point with density of states (12 atoms, 144 k-points, 1,152-point k-mesh for the density of states): 80 s on 16 vCPUs (AMD EPYC).", "Together these used 9.9 vCPU-hours."]}}